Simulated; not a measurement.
{"formula": "MgIn2Se2S2", "space_group": "R-3m", "property": "Seebeck coefficient against doping and temperature", "of": {"carriers": "holes"}, "method": {"name": "Boltzmann equation at a constant relaxation time, on HSE06's bands with spin–orbit coupling, as our own script fitted them to its levels and r²SCAN's", "program": "The DFT code and BoltzTraP2 26.3.1", "known_error": "In our only tests with gaps over 1 eV in r²SCAN, on three oxides and TiCoSb, whose gaps reach 2.2 eV, it fell short of all 14 measured coefficients, typically by a third. Our checks add no k-points between the lines that a note describes, so a value can occasionally be off by several times what they show, above all where many bands cross near an edge, as in a supercell."}, "notes": ["Each mass is that of one parabolic band with as many holes and the same conductivity or Seebeck coefficient.", "The values without an axis are for grains of all orientations side by side.", "While one sign of carrier conducts, the coefficient depends on how the relaxation time changes with energy, and not on its length. The second set of values has scattering in proportion to the density of states, which in doped crystals missed measurements by more, nearly always falling short, and sometimes had the wrong sign.", "Doping only moves the Fermi level in the static crystal's bands, which is crude at 10²¹ per cm³. Phonon drag and polarons are left out, and whether the crystal can be so doped or so heated isn't calculated.", "The remaining notes are on the crystal's structure and ground state.", "The gap in r²SCAN+rVV10 is typically 20 to 30% too narrow, by our tests."], "caution": "Some of these results are doubtful; see the notes after them.", "values": {"net_doping_per_cm3": [1e+18, 1e+19, 1e+20, 1e+21], "seebeck_coefficient_microvolt_per_K": {"300 K": [676, 479, 289, 117], "600 K": [765, 567, 369, 177], "900 K": [804, 606, 407, 210]}, "seebeck_coefficient_with_scattering_by_density_of_states_microvolt_per_K": {"300 K": [548, 353, 185, 101], "600 K": [708, 510, 319, 156], "900 K": [773, 575, 379, 194]}, "seebeck_coefficient_by_axis_microvolt_per_K": {"a": {"300 K": [678, 481, 292, 118], "600 K": [766, 568, 370, 177], "900 K": [803, 604, 406, 208]}, "c": {"300 K": [635, 437, 244, 81], "600 K": [745, 547, 351, 183], "900 K": [827, 629, 433, 252]}}, "conductivity_over_relaxation_time_1e18_per_ohm_m_s": {"300 K": [0.011, 0.11, 1.1, 10], "600 K": [0.011, 0.11, 1.1, 11], "900 K": [0.011, 0.11, 1.1, 11]}, "conductivity_over_relaxation_time_by_axis_1e18_per_ohm_m_s": {"a": {"300 K": [0.015, 0.15, 1.5, 15], "600 K": [0.015, 0.15, 1.5, 15], "900 K": [0.015, 0.15, 1.5, 15]}, "c": {"300 K": [0.0019, 0.019, 0.18, 1.1], "600 K": [0.0014, 0.014, 0.14, 1.2], "900 K": [0.0014, 0.014, 0.14, 1.4]}}, "fermi_level_below_the_valence_band_top_eV": {"300 K": [-0.12, -0.06, 0.0, 0.09], "600 K": [-0.32, -0.2, -0.08, 0.07], "900 K": [-0.53, -0.35, -0.17, 0.04]}, "conductivity_mass_in_electron_masses": {"300 K": [2.6, 2.6, 2.7, 2.7], "600 K": [2.7, 2.7, 2.7, 2.7], "900 K": [2.7, 2.7, 2.7, 2.7]}, "seebeck_mass_in_electron_masses": {"300 K": [4.1, 4.1, 4.3, 4.4], "600 K": [4.1, 4.1, 4.1, 3.9], "900 K": [3.7, 3.7, 3.7, 3.5]}, "highest_power_factor_over_relaxation_time_1e10_W_per_m_K2_s": {"300 K": 14, "600 K": 33, "900 K": 47}, "doping_at_that_power_factor_per_cm3": {"300 K": 7e+20, "600 K": 1e+21, "900 K": 1e+21}, "seebeck_coefficient_at_that_power_factor_microvolt_per_K": {"300 K": 147, "600 K": 177, "900 K": 210}, "gap_of_these_bands_eV": 2.08}, "structure": {"cell": {"a": 3.986, "c": 38.939}, "sites": [["Mg", "3a", 0, 0, 0], ["In", "6c", 0, 0, 0.2397], ["Se", "6c", 0, 0, 0.1259], ["S", "6c", 0, 0, 0.3009]], "relaxed_in": "r²SCAN+rVV10", "starting_structure": "a calculated one, made by putting other elements into a structure from the Materials Project or the Crystallography Open Database and relaxing it with the learned potential PET-OMat"}, "ground_state": {"method": "r²SCAN+rVV10", "program": "dft", "energy_above_hull_meV_per_atom": 9, "magnetic_order": "none"}, "notes_on_the_results": {"notes": ["The bands are r²SCAN's, corrected by a fit to HSE06's own levels at 51 k-points. Near the edges the fit misses a point that is left out of it by about 1 meV, on average.", "The bands have a gap of 2.08 eV, against a gap of 1.61 eV in r²SCAN with spin–orbit coupling.", "The sums count the calculated bands' states within 1.2 eV of the band edges, with BoltzTraP2's limit on the Fermi function's argument (fd._FD_XMAX) set to 60. For the second set, our script finds the mean squared velocity at each energy in bins of 0.005 meV, on up to eight randomly shifted k-meshes.", "BoltzTraP2 interpolated the bands from 1,375 k-points that symmetry leaves distinct, and misses further points near the edges by about 1 meV. The crystal's lattice planes lie up to 13.0 Å apart, so each k-point near a band edge was put on a line of 16 across the zone, at right angles to those planes. As a check, the sums were repeated with lines of half as many, and with a Fourier series that is smoother from one line to the next, each time with other random shifts. That changes the given tables of Seebeck coefficients and conductivities by 3% or less, with a coefficient's size taken as at least 86 μV/K and at most 500.", "The highest power factor is sought among the dopings of 10¹⁷ to 10²¹ per cm³ that give the coefficient the carriers' own sign, and leave the Fermi level within 0.5 eV of the gap. At 600 and 900 K it is still rising at one of those limits."]}, "run_times": {"this_property": ["r²SCAN single point, 2 runs (7 atoms): 5 s (64 k-points) and 9 s (256 k-points) on 4 vCPUs (AMD EPYC).", "r²SCAN single point with band energies, 3 runs (7 atoms, 64 k-points): from 6 s (bands at 11 k-points) to 7 s (bands at 14 k-points) on 4 vCPUs (AMD EPYC), summing to 20 s.", "r²SCAN+SOC single point with band energies, 3 runs (7 atoms, 64 k-points): from 8 s (bands at 30 k-points) to 19 s (bands at 128 k-points) on 16 vCPUs (AMD EPYC), summing to 39 s.", "r²SCAN+SOC single point with band energies, 2 runs (7 atoms, 64 k-points): 10 s (bands at 5 k-points) and 16 s (bands at 12 k-points) on 4 vCPUs (AMD EPYC).", "Gaussian-process model of a hybrid's correction to the bands, 3 runs: 1 to 2 s each on 4 vCPUs (AMD EPYC), summing to 4 s.", "HSE06+SOC single point with band energies, 2 runs (7 atoms, 25 k-points, light settings): 93 s (bands at 20 k-points) and 1.9 min (bands at 26 k-points) on 16 vCPUs (AMD EPYC).", "r²SCAN+SOC single point with band energies, 7 runs (7 atoms, 64 k-points): from 15 s (bands at 173 k-points) to 28 s (bands at 174 k-points) on 16 vCPUs (Intel Xeon), summing to 2.5 min.", "BoltzTraP2, band interpolation and Boltzmann transport, 3 runs (7 atoms, 11 bands): from 46 s (695 irreducible k-points) to 74 s (1,375 irreducible k-points) on 4 vCPUs (AMD EPYC), summing to 2.8 min.", "Together these used 2.0 vCPU-hours."]}}